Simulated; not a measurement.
{"formula": "PdPt9Cu2", "space_group": "P4/mmm", "property": "relaxed structure and formation energy", "method": {"name": "r²SCAN", "program": "dft", "known_error": "On alloys and other crystals with few anions or none in our tests, it missed measured formation enthalpies by 0.05 eV per atom and volumes by 1.5% on average. Its competing phases and elements may have used any of our builds. Put on one zero, their energies agreed within 0.13 meV per atom in nine of ten, but about one magnetic run in fifty ended in another state."}, "notes": ["A learned potential took the relaxation's first steps, and DFT finished it. No distortion of lower symmetry was looked for, except any that an order of spins or orbitals brings, so the crystal may be unstable against one.", "The values with spin–orbit coupling rest on a further run, with no atom moved. All the others leave it out.", "The hull is built from a list of measured and predicted phases of these elements, in the same method. Most of those were relaxed by a learned potential and then loosely by DFT, which in a few left the potential's cell as it was.", "In our tests the cohesive energies of 22 transition metals missed by 0.4 eV per atom on average, and a compound carries its elements' errors in proportion.", "The states at the Fermi level are averaged over about 0.1 eV.", "A label such as Pt1 counts that element's sites, in the structure's order.", "The formation energy is relative to fcc Pd (ferromagnetic in r²SCAN, unlike the real metal; the moments lower that metal by about 10 meV per Pd atom), fcc Pt and fcc Cu.", "Our list of phases has no other structure of this formula, so none was compared."], "structure": {"cell": {"a": 3.875, "c": 11.717}, "sites": [["Pd", "1a", 0, 0, 0], ["Pt", "1c", 0.5, 0.5, 0], ["Pt", "2e", 0, 0.5, 0.5], ["Pt", "2h", 0.5, 0.5, 0.3364], ["Pt", "4i", 0, 0.5, 0.1724], ["Cu", "2g", 0, 0, 0.3357]], "relaxed_in": "r²SCAN", "before_relaxation": {"source": "a calculated one from the Alexandria database", "space_group": "P4/mmm", "cell": {"a": 3.916, "c": 11.82}, "sites": [["Pd", "1a", 0, 0, 0], ["Pt", "1c", 0.5, 0.5, 0], ["Pt", "2e", 0, 0.5, 0.5], ["Pt", "2h", 0.5, 0.5, 0.3363], ["Pt", "4i", 0, 0.5, 0.1723], ["Cu", "2g", 0, 0, 0.3357]]}}, "values": {"formation_energy_eV_per_atom": -0.106, "energy_above_hull_meV_per_atom": 0, "cohesive_energy_eV_per_atom": 5.36, "band_gap_eV": 0.0, "states_at_fermi_level_per_eV_per_atom": 0.89, "unenhanced_sommerfeld_coefficient_mJ_per_K2_per_mol_of_atoms": 2.09, "density_g_per_cm3": 18.77, "volume_Å3_per_atom": 14.66, "magnetic_order": "none", "formation_energy_with_spin_orbit_eV_per_atom": -0.096, "band_gap_with_spin_orbit_eV": 0.0, "states_at_fermi_level_with_spin_orbit_per_eV_per_atom": 1.0, "dimensions_of_bonding": 3, "is_polar": false, "nearest_neighbours_Å": {"Pt–Cu": 2.72, "Pt–Pt": 2.73, "Pd–Pt": 2.74}, "neighbours": {"Pd": "12 Pt (4 at 2.74 and 8 at 2.80 Å) [cuboctahedron]", "Pt1": "4 Pd at 2.74 Å and 8 Pt at 2.80 Å [cuboctahedron]", "Pt2": "8 Pt (4 at 2.73 and 4 at 2.74 Å) and 4 Cu at 2.73 Å [cuboctahedron]", "Pt3": "8 Pt at 2.73 Å and 4 Cu at 2.74 Å [cuboctahedron]", "Pt4": "2 Cu at 2.72 Å, 8 Pt (2 at 2.73, 4 at 2.74 and 2 at 2.80 Å) and 2 Pd at 2.80 Å [cuboctahedron]", "Cu": "12 Pt (4 at 2.72, 4 at 2.73 and 4 at 2.74 Å) [cuboctahedron]"}, "shortest_distances_of_other_pairs_Å": {"Cu–Cu": 3.85, "Pd–Pd": 3.88, "Pd–Cu": 3.93}, "lowest_mixture_of_other_formulas": [{"formula": "PdPt12Cu3", "space_group": "P4/mmm", "share_of_atoms": 0.833, "formation_energy_eV_per_atom": -0.115, "structure_is_from": "Alexandria"}, {"formula": "Pt7Cu", "space_group": "Fm-3m", "share_of_atoms": 0.083, "formation_energy_eV_per_atom": -0.082, "structure_is_from": "the Materials Project"}, {"formula": "Pd3Pt5", "space_group": "R-3m", "share_of_atoms": 0.083, "formation_energy_eV_per_atom": -0.036, "structure_is_from": "Alexandria"}], "energy_above_that_mixture_meV_per_atom": 0}, "notes_on_the_results": {"notes": ["The relaxed crystal is itself among the listed phases, one from Alexandria.", "No lower state came from starting with parallel or opposed spins."]}, "run_times": {"relaxation_and_ground_state": ["The learned potential PET-MAD, first guess at the structure, which DFT may not use (12 atoms): 11 s on 4 vCPUs (AMD EPYC).", "r²SCAN single point, 18 runs (12 atoms): from 10 s (196 k-points, light settings) to 34 s (243 k-points, spin-polarised, light settings) on 4 vCPUs, summing to 6.0 min.", "r²SCAN single point, 4 runs (spin-polarised, light settings): from 11 s (12 atoms, 243 k-points) to 24 s (24 atoms, 100 k-points) on 16 vCPUs, summing to 66 s.", "r²SCAN relaxation (12 atoms, 200 k-points, 5 steps): 7 s on 16 vCPUs (AMD EPYC).", "r²SCAN single point with band energies (12 atoms, 256 k-points, bands at 126 k-points): 9 s on 16 vCPUs (AMD EPYC).", "r²SCAN single point with density of states (12 atoms, 128 k-points, 1,024-point k-mesh for the density of states): 25 s on 4 vCPUs (AMD EPYC).", "r²SCAN+SOC single point with density of states (12 atoms, 128 k-points, 1,024-point k-mesh for the density of states): 30 s on 16 vCPUs (AMD EPYC).", "Together these used 56 vCPU-minutes."]}}